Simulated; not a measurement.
{"formula": "Cu3AmTe3", "space_group": "R-3", "property": "orbital make-up of the electronic states", "method": {"name": "r²SCAN, with Löwdin's projections of the states", "program": "our DFT code", "known_error": "In our tests on 61 crystals, our DFT code and VASP agreed within 0.05 eV on a centre and 1 point on a share nine times in ten, but another choice of orbitals often changes a share by 10 to 60% of itself, and typically moves a centre by 0.1 eV, or by 0.3 for an early metal's d and 0.7 for a metal's p."}, "notes": ["Our DFT code projects the states on free atoms' orbitals, made orthogonal by Löwdin's method, and our own script averages over energy, so counts and shares are approximate.", "A shell's centre is the mean energy of the middle 80% of its filled states, over all its element's atoms, and its marks are the means around their 10% and 90% points. Its count includes its share of the bonds, so a formally empty shell has one too.", "Energies are from the Fermi level, and states are counted down to −12 eV, or −17 for Am 6d, Te 5s and Te 5p. A shell may have gaps between its marks, so its centre is a mean and needn't be a level. Weight in a distant band can pull a mark far out, and the centre too.", "In reality the 5f states of Am are much changed by spin–orbit coupling and by correlation, which are left out, so their figures are only a rough guide.", "Densities of states are of both spins, and are converged to about 5%, except beside narrow peaks and in dips. Those at the Fermi level are averaged over about 0.1 eV, so beside a steep edge they take in its tail.", "The rest of the states lies in shells that aren't named, such as most elements' outer s, or in no orbital, as between the atoms. Most metals' empty p shells aren't projected on, so their neighbours' counts and shares take in part of that weight.", "The d shell of Am is wide enough to take in part of the neighbours' states, so its weight in the filled states and at the Fermi level can be too high.", "These states are calculated without spin–orbit coupling, which would split Te 5p.", "The remaining notes are on the crystal's structure and ground state.", "Nearly all the compounds of Am from which the hull is built are copies of like elements' compounds, so a missing competing phase is likelier than usual.", "A partly filled 5f shell has several states in r²SCAN, and a calculation can end in one that is up to 0.1 eV per atom above the lowest, with another gap and another ranking of the magnetic orders. In our tests, r²SCAN's volumes for metals with moments on americium ran from 4 to 15% too large. In our tests against measurement, r²SCAN bound trivalent americium too weakly, by about 0.8 eV for each Am atom, and tetravalent by 0.4. So it can make americium divalent where it really isn't.", "The ground state's moments on americium are the spins alone, without the orbital moments that spin–orbit coupling brings. In trivalent americium, the usual kind, the orbital moment cancels the spin, so americium may really have no moment.", "DFT can miss strong correlation in the 5f bands of americium, so the real states at the Fermi level may be quite different.", "r²SCAN can give a metal moments that are too large, or that the real one lacks, and can choose the wrong order."], "values": {"filled_shells": {"Cu 3d": {"electrons_per_atom": 9.8, "centre_eV": -2.43, "lower_mark_eV": -3.7, "upper_mark_eV": -1.3}, "Am 6d": {"electrons_per_atom": 2.1, "centre_eV": null, "lower_mark_eV": null, "upper_mark_eV": -0.7}, "Am 5f": {"electrons_per_atom": 6.7, "centre_eV": -0.58, "lower_mark_eV": -1.1, "upper_mark_eV": -0.3}, "Te 5s": {"electrons_per_atom": 1.7, "centre_eV": -11.58, "lower_mark_eV": -12.1, "upper_mark_eV": -8.5}, "Te 5p": {"electrons_per_atom": 4.6, "centre_eV": -3.2, "lower_mark_eV": -5.1, "upper_mark_eV": -0.7}}, "states_at_the_fermi_level_per_eV_per_atom": 0.49, "mean_states_per_eV_per_atom_in_ranges_from_the_fermi_level": {"−1.5 to 0 eV": 1.36, "−0.3 to 0 eV": 0.71, "0 to 0.3 eV": 0.34, "0 to 1.5 eV": 0.096}, "shares_at_the_fermi_level_percent": {"Am 5f": 39, "Te 5p": 36, "Cu 3d": 17, "Am 6d": 4, "Te 5s": 1, "the rest": 3}, "states_at_the_fermi_level_per_eV_per_atom_of_its_element": {"Cu 3d": 0.2, "Am 6d": 0.13, "Am 5f": 1.33, "Te 5s": 0.009, "Te 5p": 0.41}}, "structure": {"cell": {"a": 7.428, "c": 21.727}, "sites": [["Cu", "18f", 0.008, 0.357, 0.1264], ["Am", "6c", 0, 0, 0.3342], ["Te", "18f", 0.0031, 0.3212, 0.9138]], "relaxed_in": "r²SCAN", "starting_structure": "a guess, made by putting other elements into another crystal's structure, with its cell estimated from like compounds, by learned potentials and a fit to DFT's volumes"}, "ground_state": {"method": "r²SCAN", "program": "our DFT code", "energy_above_hull_meV_per_atom": 29, "magnetic_order": "ferromagnetic"}, "notes_on_the_results": {"notes": ["Part of Am 6d lies far down, among the s bands, which pull its lower mark down to −11.6 eV, and can pull its centre too, which comes out at −4.03 eV, so neither is given as a value.", "Within 1.5 eV of the Fermi level the density of states, per eV and atom and averaged over about 0.1 eV, is highest (2.83) at −0.55 eV. It stays above half of that from −0.78 to −0.33 eV. Unaveraged, it is under 0.002, as in a gap or a very light band, from about +0.93 to +1.48 eV."]}, "run_times": {"this_property": ["Our DFT code, r²SCAN single point with density of states (14 atoms, 6×6×6 k-mesh, 11×11×11 k-mesh for the density of states, spin-polarised): 4.2 min on 16 vCPUs (Intel Xeon)."]}}